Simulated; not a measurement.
{"series": "on several surfaces: first HfCl₄ binds at X–H and loses Cl as HCl; then H₂O replaces the grafted group's Cl with OH, releasing HCl (three times); and in this step the grafted group loses OH as H₂O to another X–H", "what_changes": "the surface", "about": "These values are gathered from the members' own records, and the series may have further members that aren't given here. A pair of members is compared in the methods that have both. The methods disagree on it if two put it in opposite orders, each by more than any stated margin, and it's otherwise too close to tell if one is within that margin. Signs are counted likewise. A percentage is null where the mean size is within the margin. Agreement between methods doesn't show that they're right.", "quantities": [{"quantity": "the barrier from the lowest earlier minimum on the surface to the saddle, in eV", "methods_and_checks": ["Plane-wave PAW DFT on slabs in the DFT code, with no zero-point terms. A learned potential proposed the structures, r²SCAN+rVV10 converged them, and any other method is a single point on those. This sort of step hasn't been checked against measurements. Where 17 of our saddles' energies from the gas were set against experiments, mostly for small molecules on silicon and metals, r²SCAN+rVV10 was off by 0.38 eV on average (70% of their mean size), and too low in 16. On the same structures the error was 0.30 eV (55%) in rev-vdW-DF2, 0.28 eV (51%) in RPBE. RPBE has no dispersion term, so can put a state that dispersion binds, as it does a large adsorbed molecule, far too high. The methods' agreement is therefore also counted without it."], "members": [{"member": "amorphous SiO₂ with 4.1 OH per nm²", "note": "Its own record lists a doubt. Its step draws two distant sites together, and its energies may be far lower at a closer pair. Its first exchange was kept to paired silanols, and so may be at another site than that exchange's own record has. It lies at whichever site of one amorphous patch its own search chose, so a difference from another member can be that of their sites.", "r²SCAN+rVV10": 0.4, "HSE06-D3(BJ)": 0.48, "rev-vdW-DF2": 0.45, "RPBE": 0.76, "ωB97M-V": 0.52}, {"member": "hydroxylated monoclinic HfO₂(-111), with 2.3 terminal OH and 2.3 bridging OH per nm²", "r²SCAN+rVV10": 0.92, "HSE06-D3(BJ)": 0.95, "rev-vdW-DF2": 0.83, "RPBE": 0.8, "ωB97M-V": 1.1}, {"member": "hydroxylated α-Al₂O₃(0001), with 15.3 bridging OH per nm²", "note": "Its own record lists a doubt. Its largest rise ends at a product far above its lowest.", "r²SCAN+rVV10": 0.65, "HSE06-D3(BJ)": 0.66, "rev-vdW-DF2": 0.56, "RPBE": 0.63, "ωB97M-V": 0.71}], "agreement": {"margin": 0.03, "all methods but RPBE": {"on_each_member's_sign": {"agree": 3, "disagree": 0}, "on_each_pair's_order": {"agree": 3, "disagree": 0}}, "all methods": {"on_each_member's_sign": {"agree": 3, "disagree": 0}, "on_each_pair's_order": {"agree": 2, "disagree": 1}}, "HSE06-D3(BJ) against r²SCAN+rVV10": {"on_each_member's_sign": {"agree": 3, "disagree": 0}, "on_each_pair's_order": {"agree": 3, "disagree": 0}, "mean_difference": 0.04, "mean_absolute_difference_as_percent_of_the_mean_size": 6.1, "mean_absolute_difference_in_changes_between_members_as_percent_of_their_mean_size": 13.5}, "rev-vdW-DF2 against r²SCAN+rVV10": {"on_each_member's_sign": {"agree": 3, "disagree": 0}, "on_each_pair's_order": {"agree": 3, "disagree": 0}, "mean_difference": -0.0433, "mean_absolute_difference_as_percent_of_the_mean_size": 11.7, "mean_absolute_difference_in_changes_between_members_as_percent_of_their_mean_size": 26.9}, "ωB97M-V against r²SCAN+rVV10": {"on_each_member's_sign": {"agree": 3, "disagree": 0}, "on_each_pair's_order": {"agree": 3, "disagree": 0}, "mean_difference": 0.12, "mean_absolute_difference_as_percent_of_the_mean_size": 18.3, "mean_absolute_difference_in_changes_between_members_as_percent_of_their_mean_size": 23.1}, "RPBE against r²SCAN+rVV10": {"on_each_member's_sign": {"agree": 3, "disagree": 0}, "on_each_pair's_order": {"agree": 2, "disagree": 1}, "mean_difference": 0.0733, "mean_absolute_difference_as_percent_of_the_mean_size": 25.4, "mean_absolute_difference_in_changes_between_members_as_percent_of_their_mean_size": 92.3}}}, {"quantity": "the largest rise on the whole way from the reactants to the products, any desorption included, in eV", "methods_and_checks": ["Plane-wave PAW DFT on slabs in the DFT code, with no zero-point terms. A learned potential proposed the structures, r²SCAN+rVV10 converged them, and any other method is a single point on those. This sort of step hasn't been checked against measurements. Where 17 of our saddles' energies from the gas were set against experiments, mostly for small molecules on silicon and metals, r²SCAN+rVV10 was off by 0.38 eV on average (70% of their mean size), and too low in 16. On the same structures the error was 0.30 eV (55%) in rev-vdW-DF2, 0.28 eV (51%) in RPBE. RPBE has no dispersion term, so can put a state that dispersion binds, as it does a large adsorbed molecule, far too high. The methods' agreement is therefore also counted without it."], "members": [{"member": "amorphous SiO₂ with 4.1 OH per nm²", "note": "Its own record lists a doubt. Its step draws two distant sites together, and its energies may be far lower at a closer pair. Its first exchange was kept to paired silanols, and so may be at another site than that exchange's own record has. It lies at whichever site of one amorphous patch its own search chose, so a difference from another member can be that of their sites.", "r²SCAN+rVV10": 0.57, "HSE06-D3(BJ)": 0.48, "rev-vdW-DF2": 0.45, "RPBE": 0.76, "ωB97M-V": 0.52}, {"member": "hydroxylated monoclinic HfO₂(-111), with 2.3 terminal OH and 2.3 bridging OH per nm²", "r²SCAN+rVV10": 2.06, "HSE06-D3(BJ)": 1.93, "rev-vdW-DF2": 1.72, "RPBE": 0.94, "ωB97M-V": 2.12}, {"member": "hydroxylated α-Al₂O₃(0001), with 15.3 bridging OH per nm²", "note": "Its own record lists a doubt. Its largest rise ends at a product far above its lowest.", "r²SCAN+rVV10": 1.72, "HSE06-D3(BJ)": 1.62, "rev-vdW-DF2": 1.56, "RPBE": 1.11, "ωB97M-V": 1.72}], "agreement": {"margin": 0.03, "all methods but RPBE": {"on_each_member's_sign": {"agree": 3, "disagree": 0}, "on_each_pair's_order": {"agree": 3, "disagree": 0}}, "all methods": {"on_each_member's_sign": {"agree": 3, "disagree": 0}, "on_each_pair's_order": {"agree": 2, "disagree": 1}}, "HSE06-D3(BJ) against r²SCAN+rVV10": {"on_each_member's_sign": {"agree": 3, "disagree": 0}, "on_each_pair's_order": {"agree": 3, "disagree": 0}, "mean_difference": -0.107, "mean_absolute_difference_as_percent_of_the_mean_size": 7.4, "mean_absolute_difference_in_changes_between_members_as_percent_of_their_mean_size": 2.7}, "rev-vdW-DF2 against r²SCAN+rVV10": {"on_each_member's_sign": {"agree": 3, "disagree": 0}, "on_each_pair's_order": {"agree": 3, "disagree": 0}, "mean_difference": -0.207, "mean_absolute_difference_as_percent_of_the_mean_size": 14.3, "mean_absolute_difference_in_changes_between_members_as_percent_of_their_mean_size": 14.8}, "ωB97M-V against r²SCAN+rVV10": {"on_each_member's_sign": {"agree": 3, "disagree": 0}, "on_each_pair's_order": {"agree": 3, "disagree": 0}, "mean_difference": 0.00333, "mean_absolute_difference_as_percent_of_the_mean_size": 2.5, "mean_absolute_difference_in_changes_between_members_as_percent_of_their_mean_size": 7.4}, "RPBE against r²SCAN+rVV10": {"on_each_member's_sign": {"agree": 3, "disagree": 0}, "on_each_pair's_order": {"agree": 2, "disagree": 1}, "mean_difference": -0.513, "mean_absolute_difference_as_percent_of_the_mean_size": 44.1, "mean_absolute_difference_in_changes_between_members_as_percent_of_their_mean_size": 87.9}}}, {"quantity": "the reaction energy, in eV", "methods_and_checks": ["Plane-wave PAW DFT on slabs in the DFT code, with no zero-point terms. A learned potential proposed the structures, r²SCAN+rVV10 converged them, and any other method is a single point on those. This sort of step hasn't been checked against measurements. Where 17 of our saddles' energies from the gas were set against experiments, mostly for small molecules on silicon and metals, r²SCAN+rVV10 was off by 0.38 eV on average (70% of their mean size), and too low in 16. On the same structures the error was 0.30 eV (55%) in rev-vdW-DF2, 0.28 eV (51%) in RPBE. RPBE has no dispersion term, so can put a state that dispersion binds, as it does a large adsorbed molecule, far too high. The methods' agreement is therefore also counted without it."], "members": [{"member": "amorphous SiO₂ with 4.1 OH per nm²", "note": "Its own record lists a doubt. Its step draws two distant sites together, and its energies may be far lower at a closer pair. Its first exchange was kept to paired silanols, and so may be at another site than that exchange's own record has. It lies at whichever site of one amorphous patch its own search chose, so a difference from another member can be that of their sites.", "r²SCAN+rVV10": 0.5, "HSE06-D3(BJ)": 0.45, "rev-vdW-DF2": 0.45, "RPBE": 0.37, "ωB97M-V": 0.46}, {"member": "hydroxylated monoclinic HfO₂(-111), with 2.3 terminal OH and 2.3 bridging OH per nm²", "r²SCAN+rVV10": 2.06, "HSE06-D3(BJ)": 1.93, "rev-vdW-DF2": 1.72, "RPBE": 0.94, "ωB97M-V": 2.12}, {"member": "hydroxylated α-Al₂O₃(0001), with 15.3 bridging OH per nm²", "note": "Its own record lists a doubt. Its largest rise ends at a product far above its lowest.", "r²SCAN+rVV10": 0.99, "HSE06-D3(BJ)": 0.91, "rev-vdW-DF2": 0.93, "RPBE": 0.61, "ωB97M-V": 1.01}], "agreement": {"margin": 0.03, "all methods but RPBE": {"on_each_member's_sign": {"agree": 3, "disagree": 0}, "on_each_pair's_order": {"agree": 3, "disagree": 0}}, "all methods": {"on_each_member's_sign": {"agree": 3, "disagree": 0}, "on_each_pair's_order": {"agree": 3, "disagree": 0}}, "HSE06-D3(BJ) against r²SCAN+rVV10": {"on_each_member's_sign": {"agree": 3, "disagree": 0}, "on_each_pair's_order": {"agree": 3, "disagree": 0}, "mean_difference": -0.0867, "mean_absolute_difference_as_percent_of_the_mean_size": 7.3, "mean_absolute_difference_in_changes_between_members_as_percent_of_their_mean_size": 5.1}, "rev-vdW-DF2 against r²SCAN+rVV10": {"on_each_member's_sign": {"agree": 3, "disagree": 0}, "on_each_pair's_order": {"agree": 3, "disagree": 0}, "mean_difference": -0.15, "mean_absolute_difference_as_percent_of_the_mean_size": 12.7, "mean_absolute_difference_in_changes_between_members_as_percent_of_their_mean_size": 18.6}, "ωB97M-V against r²SCAN+rVV10": {"on_each_member's_sign": {"agree": 3, "disagree": 0}, "on_each_pair's_order": {"agree": 3, "disagree": 0}, "mean_difference": 0.0133, "mean_absolute_difference_as_percent_of_the_mean_size": 3.4, "mean_absolute_difference_in_changes_between_members_as_percent_of_their_mean_size": 6.4}, "RPBE against r²SCAN+rVV10": {"on_each_member's_sign": {"agree": 3, "disagree": 0}, "on_each_pair's_order": {"agree": 3, "disagree": 0}, "mean_difference": -0.543, "mean_absolute_difference_as_percent_of_the_mean_size": 45.9, "mean_absolute_difference_in_changes_between_members_as_percent_of_their_mean_size": 63.5}}}]}